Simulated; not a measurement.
{"formula": "Cs2KInCl5", "space_group": "Cmc2_1", "property": "electric field gradients and quadrupole couplings", "method": {"name": "r²SCAN+rVV10", "program": "dft", "known_error": "In our tests on 74 crystals, 83 quadrupole couplings of various elements lay typically 10% from the measured ones, and within 25% four times in five, though small ones can be far off."}, "notes": ["The gradients are for atoms at rest. Vzz is the tensor's principal value of largest size. A coupling is the size of eQVzz/h, for the isotope's tabulated quadrupole moment Q (Stone, IAEA, INDC(NDS)-0833, 2021). A site's number counts its element's sites in the structure's order.", "Spin–orbit coupling is left out, which can move the gradients at and beside In. In our tests it moved some heavy elements' by next to nothing, and Bi's in Bi₂Se₃ by over half."], "caution": "Some of these results are doubtful; see the notes after them.", "structure": {"cell": {"a": 5.069, "b": 18.283, "c": 12.728}, "sites": [["Cs", "4a", 0, 0.112, 0], ["Cs", "4a", 0, 0.1357, 0.3844], ["K", "4a", 0, 0.2166, 0.6814], ["In", "4a", 0, 0.4636, 0.2348], ["Cl", "4a", 0, 0.0424, 0.6915], ["Cl", "4a", 0, 0.2939, 0.0378], ["Cl", "4a", 0, 0.3258, 0.3235], ["Cl", "4a", 0, 0.3852, 0.69], ["Cl", "4a", 0, 0.4926, 0.9253]], "relaxed_in": "r²SCAN+rVV10", "starting_structure": "a calculated one from the Alexandria database"}, "values": {"sites": {"Cs1": {"Vzz_1e21_V_per_m2": 4.98, "asymmetry": 0.53, "isotope": "133Cs", "quadrupole_coupling_size_MHz": 0.413, "highest_NQR_line_MHz": 0.086}, "Cs2": {"Vzz_1e21_V_per_m2": -7.61, "asymmetry": 0.59, "isotope": "133Cs", "quadrupole_coupling_size_MHz": 0.632, "highest_NQR_line_MHz": 0.13}, "K": {"Vzz_1e21_V_per_m2": -1.66, "asymmetry": 0.85, "isotope": "39K", "quadrupole_coupling_size_MHz": 2.42, "highest_NQR_line_MHz": 1.35}, "In": {"Vzz_1e21_V_per_m2": 3.74, "asymmetry": 0.57, "isotope": "115In", "quadrupole_coupling_size_MHz": 69.8, "highest_NQR_line_MHz": 11.3}, "Cl1": {"Vzz_1e21_V_per_m2": 17.7, "asymmetry": 0.12, "Vzz_axis": "along a", "isotope": "35Cl", "quadrupole_coupling_size_MHz": 34.9, "highest_NQR_line_MHz": 17.5}, "Cl2": {"Vzz_1e21_V_per_m2": 1.48, "asymmetry": 0.22, "Vzz_axis": "along a", "isotope": "35Cl", "quadrupole_coupling_size_MHz": 2.92, "highest_NQR_line_MHz": 1.47}, "Cl3": {"Vzz_1e21_V_per_m2": 6.78, "asymmetry": 0.5, "Vzz_axis": "towards a neighbouring In", "isotope": "35Cl", "quadrupole_coupling_size_MHz": 13.4, "highest_NQR_line_MHz": 6.96}, "Cl4": {"Vzz_1e21_V_per_m2": 6.1, "asymmetry": 0.24, "Vzz_axis": "along its bonds to In and K", "isotope": "35Cl", "quadrupole_coupling_size_MHz": 12.0, "highest_NQR_line_MHz": 6.08}, "Cl5": {"Vzz_1e21_V_per_m2": 10.4, "asymmetry": 0.39, "Vzz_axis": "towards a neighbouring In", "isotope": "35Cl", "quadrupole_coupling_size_MHz": 20.5, "highest_NQR_line_MHz": 10.5}}}, "ground_state": {"method": "r²SCAN+rVV10", "program": "dft", "energy_above_hull_meV_per_atom": 98, "magnetic_order": "none"}, "notes_on_the_results": {"notes": ["By Löwdin's projections, Cl1's p orbital along the axis of Vzz holds 1.59 electrons, and the two across it 1.89 each on average; Cl3's p orbital along the axis of Vzz holds 1.75 electrons, and the two across it 1.89 each on average; Cl5's p orbital along the axis of Vzz holds 1.70 electrons, and the two across it 1.86 each on average. These counts move charge from anions to cations, so they compare only between sites with like neighbours, and to about 0.03 electron. In our tests such counts followed large changes of a gradient, but not always those of about 10%.", "At Cs1, Cs2, K and In, a coarser mesh of k-points may change the gradient by up to a quarter, or by 0.04 × 10²¹ V/m² where it is small.", "Where the asymmetry is near 1, Vzz's sign and axis say little."]}, "run_times": {"this_property": ["r²SCAN+rVV10 single point with electric field gradients, 2 runs (18 atoms): 26 s (160 k-points) and 47 s (320 k-points) on 16 vCPUs (Intel Xeon).", "r²SCAN+rVV10 single point (18 atoms, 160 k-points): 40 s on 16 vCPUs (Intel Xeon).", "Together these used 30 vCPU-minutes."]}}